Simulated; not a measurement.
{"formula": "CoCl2", "space_group": "R-3m", "property": "the gap in a hybrid made for molecules, with unscreened exchange at long range", "method": {"name": "a long-range corrected hybrid, starting from the crystal as relaxed in r²SCAN+U+rVV10 (U = 2.3 eV on Co)", "program": "dft", "settings": {"hybrid": "LC-wPBE"}, "run_in": "LC-ωPBE", "as_run": ["The DFT code calculated the crystal as relaxed in r²SCAN+U+rVV10, with no atom moved and in its magnetic order, in LC-ωPBE, which has no exact exchange at short range and 100% at long range, on PBE."], "in_general": "CAM-B3LYP (Yanai et al., 2004) and LC-ωPBE (Vydrov and Scuseria, 2006) lack a crystal's screening. Spin–orbit coupling and zero-point motion are left out. Allowing for those, in our tests CAM-B3LYP's gaps were 1 to 3 eV too wide in semiconductors and main-group oxides, and LC-ωPBE's 4 to 5, reaching 5 and 7 with partly filled d shells. CAM-B3LYP was within about 1 eV in alkali halides and alkaline-earth fluorides. The DFT code gives the levels and the moments. Our own scripts find the band edges, taking levels between the k-mesh's points from a like hybrid of shorter range."}, "values": {"band_gap_by_LC-ωPBE_in_eV": 9.53}, "structure": {"cell": {"a": 3.555, "c": 17.177}, "sites": [["Co", "3a", 0, 0, 0], ["Cl", "6c", 0, 0, 0.2559]], "relaxed_in": "r²SCAN+U+rVV10 (U = 2.3 eV on Co)", "starting_structure": "a measured one from the Crystallography Open Database"}, "notes_on_the_results": {"notes": ["The DFT code calculated the crystal as relaxed in r²SCAN+U+rVV10, with no atom moved and in its magnetic order, in LC-ωPBE, which has no exact exchange at short range and 100% at long range, on PBE.", "Band gap (LC-ωPBE): 9.53 eV, indirect. The least direct gap is 9.54 eV. That is in the zone of the magnetic cell, which is twice as large as the crystal's primitive cell and folds its bands. r²SCAN+U+rVV10's own gap is 3.16 eV, and its least direct gap is 3.21 eV.", "Moments in LC-ωPBE: Co 2.68 (2.67 before) μB, with a net moment of 0.00 μB per formula unit."]}, "run_times": {"this_calculation": ["LC-ωPBE single point (6 atoms, 49 k-points, spin-polarised): 19 s on 16 vCPUs (Intel Xeon).", "The DFT code, double-range-separated hybrid single point with band energies (6 atoms, 49 k-points, bands at 4 k-points, spin-polarised): 33 s on 16 vCPUs (Intel Xeon).", "Together these used 14 vCPU-minutes."]}}